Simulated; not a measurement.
{"formula": "Rb2(H6TeO6)(SO4)", "space_group": "P2_1/c", "property": "electric field gradients and quadrupole couplings", "method": {"name": "r²SCAN", "program": "dft", "known_error": "In our tests on 74 crystals, 83 quadrupole couplings of various elements lay typically 10% from the measured ones, and within 25% four times in five, though small ones can be far off."}, "notes": ["The gradients are for atoms at rest. Vzz is the tensor's principal value of largest size. A coupling is the size of eQVzz/h, for the isotope's tabulated quadrupole moment Q (Stone, IAEA, INDC(NDS)-0833, 2021). A site's number counts its element's sites in the structure's order.", "Spin–orbit coupling is left out, which can move the gradients at and beside Te. In our tests it moved some heavy elements' by next to nothing, and Bi's in Bi₂Se₃ by over half.", "Our tests had no ²H. Where water or a CH₃, NH₃ or NH₄ group turns, a measured coupling is an average, and can be far smaller.", "The remaining notes are on the crystal's structure and ground state.", "The gap in r²SCAN is typically 20 to 30% too narrow, by our tests."], "caution": "Some of these results are doubtful; see the notes after them.", "structure": {"cell": {"a": 13.617, "b": 6.647, "c": 11.465, "beta": 107.22}, "sites": [["Rb", "4e", 0.1402, 0.0032, 0.4033], ["Rb", "4e", 0.3588, 0.0198, 0.1587], ["H", "4e", 0.0799, 0.0053, 0.8302], ["H", "4e", 0.1067, 0.7448, 0.1371], ["H", "4e", 0.1369, 0.206, 0.1349], ["H", "4e", 0.3602, 0.2412, 0.4143], ["H", "4e", 0.3951, 0.5633, 0.1369], ["H", "4e", 0.4229, 0.6778, 0.4051], ["Te", "2a", 0, 0, 0], ["Te", "2d", 0.5, 0, 0.5], ["S", "4e", 0.252, 0.5108, 0.2671], ["O", "4e", 0.0334, 0.5872, 0.3559], ["O", "4e", 0.0415, 0.7382, 0.0693], ["O", "4e", 0.1358, 0.1112, 0.0682], ["O", "4e", 0.1634, 0.1242, 0.763], ["O", "4e", 0.2176, 0.7225, 0.2489], ["O", "4e", 0.2962, 0.0529, 0.6697], ["O", "4e", 0.33, 0.0078, 0.8893], ["O", "4e", 0.3624, 0.0926, 0.4182], ["O", "4e", 0.4502, 0.6416, 0.1173], ["O", "4e", 0.4779, 0.7327, 0.8956]], "relaxed_in": "r²SCAN", "starting_structure": "a calculated one from the Materials Project"}, "values": {"sites": {"Rb1": {"Vzz_1e21_V_per_m2": 2.87, "asymmetry": 0.39, "Vzz_axis": "at 78° to its shortest bond (to O)", "isotope": "87Rb", "quadrupole_coupling_size_MHz": 9.28, "highest_NQR_line_MHz": 4.75}, "Rb2": {"Vzz_1e21_V_per_m2": 0.98, "asymmetry": 0.78, "Vzz_axis": "at 73° to its shortest bond (to O)", "isotope": "87Rb", "quadrupole_coupling_size_MHz": 3.16, "highest_NQR_line_MHz": 1.74}, "H1": {"Vzz_1e21_V_per_m2": 3.2, "asymmetry": 0.1, "isotope": "2H", "quadrupole_coupling_size_MHz": 0.221, "highest_NQR_line_MHz": 0.171}, "H2": {"Vzz_1e21_V_per_m2": 3.0, "asymmetry": 0.13, "isotope": "2H", "quadrupole_coupling_size_MHz": 0.207, "highest_NQR_line_MHz": 0.162}, "H3": {"Vzz_1e21_V_per_m2": 3.26, "asymmetry": 0.11, "isotope": "2H", "quadrupole_coupling_size_MHz": 0.225, "highest_NQR_line_MHz": 0.175}, "H4": {"Vzz_1e21_V_per_m2": 3.13, "asymmetry": 0.12, "isotope": "2H", "quadrupole_coupling_size_MHz": 0.216, "highest_NQR_line_MHz": 0.168}, "H5": {"Vzz_1e21_V_per_m2": 3.03, "asymmetry": 0.14, "isotope": "2H", "quadrupole_coupling_size_MHz": 0.209, "highest_NQR_line_MHz": 0.164}, "H6": {"Vzz_1e21_V_per_m2": 3.22, "asymmetry": 0.1, "isotope": "2H", "quadrupole_coupling_size_MHz": 0.222, "highest_NQR_line_MHz": 0.172}, "Te1": {"Vzz_1e21_V_per_m2": -5.06, "asymmetry": 0.35}, "Te2": {"Vzz_1e21_V_per_m2": 1.21, "asymmetry": 0.6}, "S": {"Vzz_1e21_V_per_m2": 0.56, "asymmetry": 0.97, "isotope": "33S", "quadrupole_coupling_size_MHz": 0.945, "highest_NQR_line_MHz": 0.542}, "O1": {"Vzz_1e21_V_per_m2": -12.5, "asymmetry": 0.94, "isotope": "17O", "quadrupole_coupling_size_MHz": 7.74, "highest_NQR_line_MHz": 2.07}, "O2": {"Vzz_1e21_V_per_m2": -12.4, "asymmetry": 0.9, "isotope": "17O", "quadrupole_coupling_size_MHz": 7.65, "highest_NQR_line_MHz": 2.05}, "O3": {"Vzz_1e21_V_per_m2": -12.8, "asymmetry": 0.9, "isotope": "17O", "quadrupole_coupling_size_MHz": 7.89, "highest_NQR_line_MHz": 2.12}, "O4": {"Vzz_1e21_V_per_m2": 13.4, "asymmetry": 0.16, "isotope": "17O", "quadrupole_coupling_size_MHz": 8.3, "highest_NQR_line_MHz": 2.48}, "O5": {"Vzz_1e21_V_per_m2": 13.3, "asymmetry": 0.11, "isotope": "17O", "quadrupole_coupling_size_MHz": 8.23, "highest_NQR_line_MHz": 2.46}, "O6": {"Vzz_1e21_V_per_m2": 13.4, "asymmetry": 0.08, "isotope": "17O", "quadrupole_coupling_size_MHz": 8.29, "highest_NQR_line_MHz": 2.48}, "O7": {"Vzz_1e21_V_per_m2": 13.4, "asymmetry": 0.16, "isotope": "17O", "quadrupole_coupling_size_MHz": 8.3, "highest_NQR_line_MHz": 2.48}, "O8": {"Vzz_1e21_V_per_m2": -12.5, "asymmetry": 0.9, "isotope": "17O", "quadrupole_coupling_size_MHz": 7.76, "highest_NQR_line_MHz": 2.09}, "O9": {"Vzz_1e21_V_per_m2": -12.4, "asymmetry": 0.91, "isotope": "17O", "quadrupole_coupling_size_MHz": 7.7, "highest_NQR_line_MHz": 2.07}, "O10": {"Vzz_1e21_V_per_m2": -12.4, "asymmetry": 0.96, "isotope": "17O", "quadrupole_coupling_size_MHz": 7.67, "highest_NQR_line_MHz": 2.04}}}, "ground_state": {"method": "r²SCAN", "program": "dft", "energy_above_hull_meV_per_atom": 0, "magnetic_order": "none"}, "notes_on_the_results": {"notes": ["Where the asymmetry is near 1, Vzz's sign and axis say little.", "The remaining notes are on the crystal's structure and ground state.", "Learned potentials relaxed some other structures of this formula and put them higher, and DFT didn't calculate them, so one may still be lower."]}, "run_times": {"this_property": ["r²SCAN single point with electric field gradients (80 atoms, 50 k-points): 36 s on 16 vCPUs (AMD EPYC)."]}}